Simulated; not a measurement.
{"series": "On fluorinated α-Al₂O₃(0001), with 15.3 F per nm², one Al atom takes one SCH₃ after another", "what_changes": "their number", "about": "These values are gathered from the members' own records, and the series may have further members that aren't given here. A pair of members is compared in the methods that have both. The methods disagree on it if two put it in opposite orders, each by more than any stated margin, and it's otherwise too close to tell if one is within that margin. Signs are counted likewise. A percentage is null where the mean size is within the margin. Agreement between methods doesn't show that they're right.", "quantities": [{"quantity": "the energy to take up the last ligand from its acid, in eV", "methods_and_checks": ["A model of a step in thermal atomic layer etching. Materials and reagents are varied systematically, so this pair needn't be a known or workable etch. Each value is the energy of its equation's right side less the left, so a large positive one is a very unfavourable step. What isn't in square brackets is a gas. Each gas is the one written molecule, though some would condense or form dimers, as those of Al and Ga do strongly. Plane-wave PAW DFT, with no zero-point terms. Learned potentials proposed the structures, r²SCAN+rVV10 converged them, and any other method is a single point on those. RPBE has no dispersion term, so can put a state that dispersion binds, as it does a large adsorbed molecule, far too high. This sort missed our check against the temperatures at which chlorosilanes and TiCl₄ begin to etch fluoride powders, which tests only an order. Over 17 cases, the energy of an atom's whole removal from one flat face in r²SCAN+rVV10 put 28 of 38 like pairs (74%) in the measured order, where the mark was 75% and chance gives 50%. Those cases rest on seven slabs, and no other ligand or sort of surface was tested. With two or more ligands on the atom, one search alone can miss a far lower form. "], "members": [{"member": "1", "note": "[surface] + CH₃SH → [Al with 1 SCH₃] + HF. Its own record lists a doubt.", "r²SCAN+rVV10": 1.68, "HSE06-D3(BJ)": 1.36, "rev-vdW-DF2": 1.57, "RPBE": 1.97, "ωB97M-V": 1.58}, {"member": "2", "note": "[Al with 1 SCH₃] + CH₃SH → [Al with 2 SCH₃] + HF. By a learned potential, the surface with 2 SCH₃ on its Al atom and 2 F fewer is metastable by about 0.2 eV. Its own record lists a doubt.", "r²SCAN+rVV10": 2.01, "HSE06-D3(BJ)": 1.66, "rev-vdW-DF2": 1.89, "RPBE": 2.39, "ωB97M-V": 1.9}, {"member": "3", "note": "[Al with 2 SCH₃] + CH₃SH → [Al with 3 SCH₃] + HF. With 3 SCH₃, the Al atom has moved 2.8 Å from its site, and is already partly removed. By a learned potential, the surface with 2 SCH₃ on its Al atom and 2 F fewer is metastable by about 0.2 eV. Its own record lists a doubt.", "r²SCAN+rVV10": 2.03, "HSE06-D3(BJ)": 1.87, "rev-vdW-DF2": 1.64, "RPBE": 0.79, "ωB97M-V": 2.05}], "agreement": {"margin": 0.03, "all methods but RPBE": {"on_each_member's_sign": {"agree": 3, "disagree": 0}, "on_each_pair's_order": {"agree": 2, "disagree": 1}}, "all methods": {"on_each_member's_sign": {"agree": 3, "disagree": 0}, "on_each_pair's_order": {"agree": 1, "disagree": 2}}, "HSE06-D3(BJ) against r²SCAN+rVV10": {"on_each_member's_sign": {"agree": 3, "disagree": 0}, "on_each_pair's_order": {"agree": 2, "disagree": 0, "too_close_to_tell": 1}, "mean_difference": -0.277, "mean_absolute_difference_as_percent_of_the_mean_size": 14.5, "mean_absolute_difference_in_changes_between_members_as_percent_of_their_mean_size": 54.3}, "rev-vdW-DF2 against r²SCAN+rVV10": {"on_each_member's_sign": {"agree": 3, "disagree": 0}, "on_each_pair's_order": {"agree": 2, "disagree": 0, "too_close_to_tell": 1}, "mean_difference": -0.207, "mean_absolute_difference_as_percent_of_the_mean_size": 10.8, "mean_absolute_difference_in_changes_between_members_as_percent_of_their_mean_size": 80.0}, "ωB97M-V against r²SCAN+rVV10": {"on_each_member's_sign": {"agree": 3, "disagree": 0}, "on_each_pair's_order": {"agree": 2, "disagree": 0, "too_close_to_tell": 1}, "mean_difference": -0.0633, "mean_absolute_difference_as_percent_of_the_mean_size": 4.0, "mean_absolute_difference_in_changes_between_members_as_percent_of_their_mean_size": 37.1}, "RPBE against r²SCAN+rVV10": {"on_each_member's_sign": {"agree": 3, "disagree": 0}, "on_each_pair's_order": {"agree": 1, "disagree": 1, "too_close_to_tell": 1}, "mean_difference": -0.19, "mean_absolute_difference_as_percent_of_the_mean_size": 33.4, "mean_absolute_difference_in_changes_between_members_as_percent_of_their_mean_size": 462.9}}}, {"quantity": "the energy for the atom to leave with its ligands, in eV", "methods_and_checks": ["A model of a step in thermal atomic layer etching. Materials and reagents are varied systematically, so this pair needn't be a known or workable etch. Each value is the energy of its equation's right side less the left, so a large positive one is a very unfavourable step. What isn't in square brackets is a gas. Each gas is the one written molecule, though some would condense or form dimers, as those of Al and Ga do strongly. Plane-wave PAW DFT, with no zero-point terms. Learned potentials proposed the structures, r²SCAN+rVV10 converged them, and any other method is a single point on those. RPBE has no dispersion term, so can put a state that dispersion binds, as it does a large adsorbed molecule, far too high. This sort missed our check against the temperatures at which chlorosilanes and TiCl₄ begin to etch fluoride powders, which tests only an order. Over 17 cases, the energy of an atom's whole removal from one flat face in r²SCAN+rVV10 put 28 of 38 like pairs (74%) in the measured order, where the mark was 75% and chance gives 50%. Those cases rest on seven slabs, and no other ligand or sort of surface was tested. With two or more ligands on the atom, one search alone can miss a far lower form. "], "members": [{"member": "1", "note": "[Al with 1 SCH₃] → [vacancy] + AlF₂(SCH₃). Its own record lists a doubt.", "r²SCAN+rVV10": 3.9, "HSE06-D3(BJ)": 3.87, "rev-vdW-DF2": 3.13, "RPBE": 1.15, "ωB97M-V": 3.82}, {"member": "2", "note": "[Al with 2 SCH₃] → [vacancy] + AlF(SCH₃)₂. By a learned potential, the surface with 2 SCH₃ on its Al atom and 2 F fewer is metastable by about 0.2 eV. Its own record lists a doubt.", "r²SCAN+rVV10": 2.65, "HSE06-D3(BJ)": 2.88, "rev-vdW-DF2": 2.0, "RPBE": -0.47, "ωB97M-V": 2.7}, {"member": "3", "note": "[Al with 3 SCH₃] → [vacancy] + Al(SCH₃)₃. With 3 SCH₃, the Al atom has moved 2.8 Å from its site, and is already partly removed. Its own record lists a doubt.", "r²SCAN+rVV10": 1.4, "HSE06-D3(BJ)": 1.66, "rev-vdW-DF2": 1.12, "RPBE": -0.47, "ωB97M-V": 1.43}], "agreement": {"margin": 0.03, "all methods but RPBE": {"on_each_member's_sign": {"agree": 3, "disagree": 0}, "on_each_pair's_order": {"agree": 3, "disagree": 0}}, "all methods": {"on_each_member's_sign": {"agree": 1, "disagree": 2}, "on_each_pair's_order": {"agree": 2, "disagree": 0, "too_close_to_tell": 1}}, "HSE06-D3(BJ) against r²SCAN+rVV10": {"on_each_member's_sign": {"agree": 3, "disagree": 0}, "on_each_pair's_order": {"agree": 3, "disagree": 0}, "mean_difference": 0.153, "mean_absolute_difference_as_percent_of_the_mean_size": 6.5, "mean_absolute_difference_in_changes_between_members_as_percent_of_their_mean_size": 11.6}, "rev-vdW-DF2 against r²SCAN+rVV10": {"on_each_member's_sign": {"agree": 3, "disagree": 0}, "on_each_pair's_order": {"agree": 3, "disagree": 0}, "mean_difference": -0.567, "mean_absolute_difference_as_percent_of_the_mean_size": 21.4, "mean_absolute_difference_in_changes_between_members_as_percent_of_their_mean_size": 19.6}, "ωB97M-V against r²SCAN+rVV10": {"on_each_member's_sign": {"agree": 3, "disagree": 0}, "on_each_pair's_order": {"agree": 3, "disagree": 0}, "mean_difference": 0.0, "mean_absolute_difference_as_percent_of_the_mean_size": 2.0, "mean_absolute_difference_in_changes_between_members_as_percent_of_their_mean_size": 5.2}, "RPBE against r²SCAN+rVV10": {"on_each_member's_sign": {"agree": 1, "disagree": 2}, "on_each_pair's_order": {"agree": 2, "disagree": 0, "too_close_to_tell": 1}, "mean_difference": -2.58, "mean_absolute_difference_as_percent_of_the_mean_size": 97.4, "mean_absolute_difference_in_changes_between_members_as_percent_of_their_mean_size": 50.0}}}, {"quantity": "the energy of the whole removal from this site, in eV", "methods_and_checks": ["A model of a step in thermal atomic layer etching. Materials and reagents are varied systematically, so this pair needn't be a known or workable etch. Each value is the energy of its equation's right side less the left, so a large positive one is a very unfavourable step. What isn't in square brackets is a gas. Each gas is the one written molecule, though some would condense or form dimers, as those of Al and Ga do strongly. Plane-wave PAW DFT, with no zero-point terms. Learned potentials proposed the structures, r²SCAN+rVV10 converged them, and any other method is a single point on those. RPBE has no dispersion term, so can put a state that dispersion binds, as it does a large adsorbed molecule, far too high. This sort missed our check against the temperatures at which chlorosilanes and TiCl₄ begin to etch fluoride powders, which tests only an order. Over 17 cases, the energy of an atom's whole removal from one flat face in r²SCAN+rVV10 put 28 of 38 like pairs (74%) in the measured order, where the mark was 75% and chance gives 50%. Those cases rest on seven slabs, and no other ligand or sort of surface was tested. With two or more ligands on the atom, one search alone can miss a far lower form. "], "members": [{"member": "1", "note": "[surface] + CH₃SH → [vacancy] + AlF₂(SCH₃) + HF. Its own record lists a doubt.", "r²SCAN+rVV10": 5.58, "HSE06-D3(BJ)": 5.23, "rev-vdW-DF2": 4.71, "RPBE": 3.12, "ωB97M-V": 5.4}, {"member": "2", "note": "[surface] + 2 CH₃SH → [vacancy] + AlF(SCH₃)₂ + 2 HF. Its own record lists a doubt.", "r²SCAN+rVV10": 6.35, "HSE06-D3(BJ)": 5.9, "rev-vdW-DF2": 5.46, "RPBE": 3.89, "ωB97M-V": 6.18}, {"member": "3", "note": "[surface] + 3 CH₃SH → [vacancy] + Al(SCH₃)₃ + 3 HF. Its own record lists a doubt.", "r²SCAN+rVV10": 7.12, "HSE06-D3(BJ)": 6.55, "rev-vdW-DF2": 6.21, "RPBE": 4.67, "ωB97M-V": 6.96}], "agreement": {"margin": 0.03, "all methods but RPBE": {"on_each_member's_sign": {"agree": 3, "disagree": 0}, "on_each_pair's_order": {"agree": 3, "disagree": 0}}, "all methods": {"on_each_member's_sign": {"agree": 3, "disagree": 0}, "on_each_pair's_order": {"agree": 3, "disagree": 0}}, "HSE06-D3(BJ) against r²SCAN+rVV10": {"on_each_member's_sign": {"agree": 3, "disagree": 0}, "on_each_pair's_order": {"agree": 3, "disagree": 0}, "mean_difference": -0.457, "mean_absolute_difference_as_percent_of_the_mean_size": 7.2, "mean_absolute_difference_in_changes_between_members_as_percent_of_their_mean_size": 14.3}, "rev-vdW-DF2 against r²SCAN+rVV10": {"on_each_member's_sign": {"agree": 3, "disagree": 0}, "on_each_pair's_order": {"agree": 3, "disagree": 0}, "mean_difference": -0.89, "mean_absolute_difference_as_percent_of_the_mean_size": 14.0, "mean_absolute_difference_in_changes_between_members_as_percent_of_their_mean_size": 2.6}, "ωB97M-V against r²SCAN+rVV10": {"on_each_member's_sign": {"agree": 3, "disagree": 0}, "on_each_pair's_order": {"agree": 3, "disagree": 0}, "mean_difference": -0.17, "mean_absolute_difference_as_percent_of_the_mean_size": 2.7, "mean_absolute_difference_in_changes_between_members_as_percent_of_their_mean_size": 1.3}, "RPBE against r²SCAN+rVV10": {"on_each_member's_sign": {"agree": 3, "disagree": 0}, "on_each_pair's_order": {"agree": 3, "disagree": 0}, "mean_difference": -2.46, "mean_absolute_difference_as_percent_of_the_mean_size": 38.7, "mean_absolute_difference_in_changes_between_members_as_percent_of_their_mean_size": 0.6}}}]}